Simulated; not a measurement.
{"formula": "AuScSnTe3", "space_group": "P2_1/m", "property": "Seebeck coefficient against doping and temperature", "of": {"carriers": "electrons"}, "method": {"name": "Boltzmann equation at a constant relaxation time, on r²SCAN's bands with spin–orbit coupling and without rVV10", "program": "The DFT code and BoltzTraP2 26.3.1", "known_error": "In our tests on 18 doped crystals with gaps under 1 eV in r²SCAN, it missed 76 measured coefficients by 24 μV/K in the median, and nine in ten by under 100. Our checks add no k-points between the lines that a note describes, so a value can occasionally be off by several times what they show, above all where many bands cross near an edge, as in a supercell."}, "notes": ["Each mass is that of one parabolic band with as many electrons and the same conductivity or Seebeck coefficient. Those are of the electrons alone, and count the undoped crystal's own among them.", "The values without an axis are for grains of all orientations side by side. In so low a symmetry the axes are the conductivity's principal ones, which are found anew at each doping and temperature.", "While one sign of carrier conducts, the coefficient depends on how the relaxation time changes with energy, and not on its length. The second set of values has scattering in proportion to the density of states, which in doped crystals missed measurements by more, nearly always falling short, and sometimes had the wrong sign.", "Doping only moves the Fermi level in the static crystal's bands, which is crude at 10²¹ per cm³. Phonon drag and polarons are left out, and whether the crystal can be so doped or so heated isn't calculated.", "The remaining notes are on the crystal's structure and ground state.", "Without spin–orbit coupling, a narrow gap in r²SCAN+rVV10 of a compound of Sb, Te, Hg or Tl can be too wide as well as too narrow."], "caution": "Some of these results are doubtful; see the notes after them.", "structure": {"cell": {"a": 8.104, "b": 4.185, "c": 10.332, "beta": 107.69}, "sites": [["Au", "2e", 0.1063, 0.25, 0.0992], ["Sc", "2e", 0.7151, 0.25, 0.6807], ["Sn", "2e", 0.3014, 0.25, 0.7866], ["Te", "2e", 0.0484, 0.25, 0.343], ["Te", "2e", 0.5667, 0.25, 0.3783], ["Te", "2e", 0.7021, 0.25, 0.9649]], "relaxed_in": "r²SCAN+rVV10", "starting_structure": "a calculated one from the Alexandria database"}, "values": {"net_doping_per_cm3": [1e+18, 1e+19, 1e+20, 1e+21], "seebeck_coefficient_microvolt_per_K": {"300 K": [-438, -257, -118, -57], "600 K": [26, -212, -222, -97], "900 K": [43, 0, -213, -125]}, "seebeck_coefficient_with_scattering_by_density_of_states_microvolt_per_K": {"300 K": [-383, -194, -25, -8], "600 K": [-27, -172, -105, -18], "900 K": [52, 23, -108, -39]}, "seebeck_coefficient_by_axis_microvolt_per_K": {"best conducting": {"300 K": [-443, -258, -118, -47], "600 K": [-115, -287, -213, -83], "900 K": [160, 124, -238, -111]}, "second": {"300 K": [-420, -242, -99, -68], "600 K": [157, -110, -209, -106], "900 K": [-80, -124, -155, -134]}, "third": {"300 K": [-483, -329, -176, -70], "600 K": [61, -185, -282, -117], "900 K": [17, -16, -241, -144]}}, "conductivity_over_relaxation_time_1e18_per_ohm_m_s": {"300 K": [0.076, 0.73, 5.6, 36], "600 K": [0.6, 0.75, 4.6, 32], "900 K": [2.6, 2.6, 4.3, 27]}, "conductivity_over_relaxation_time_by_axis_1e18_per_ohm_m_s": {"best conducting": {"300 K": [0.13, 1.3, 10, 56], "600 K": [0.76, 1.2, 7.8, 48], "900 K": [3.5, 3.3, 6.5, 41]}, "second": {"300 K": [0.079, 0.75, 5.0, 29], "600 K": [0.74, 0.77, 3.9, 26], "900 K": [3.0, 3.1, 3.9, 23]}, "third": {"300 K": [0.015, 0.15, 1.8, 23], "600 K": [0.29, 0.32, 2.0, 21], "900 K": [1.5, 1.4, 2.3, 18]}}, "undoped_seebeck_coefficient_microvolt_per_K": {"300 K": 73, "600 K": 62, "900 K": 48}, "undoped_seebeck_coefficient_with_scattering_by_density_of_states_microvolt_per_K": {"300 K": -156, "600 K": 1, "900 K": 55}, "undoped_seebeck_coefficient_by_axis_microvolt_per_K": {"best conducting": {"300 K": -96, "600 K": 188, "900 K": 163}, "second": {"300 K": 186, "600 K": -76, "900 K": -75}, "third": {"300 K": 305, "600 K": 85, "900 K": 20}}, "undoped_conductivity_over_relaxation_time_1e18_per_ohm_m_s": {"300 K": 0.014, "600 K": 0.6, "900 K": 2.6}, "undoped_conductivity_over_relaxation_time_by_axis_1e18_per_ohm_m_s": {"best conducting": {"300 K": 0.019, "600 K": 0.76, "900 K": 3.5}, "second": {"300 K": 0.017, "600 K": 0.74, "900 K": 3.0}, "third": {"300 K": 0.0056, "600 K": 0.3, "900 K": 1.5}}, "undoped_carriers_of_each_sign_per_cm3": {"300 K": 8.6e+16, "600 K": 5e+18, "900 K": 2.8e+19}, "fermi_level_above_the_conduction_band_bottom_eV": {"300 K": [-0.07, -0.01, 0.08, 0.24], "600 K": [-0.13, -0.09, 0.03, 0.22], "900 K": [-0.14, -0.13, -0.03, 0.19]}, "conductivity_mass_in_electron_masses": {"300 K": [0.38, 0.39, 0.5, 0.78], "600 K": [0.55, 0.56, 0.62, 0.89], "900 K": [0.75, 0.75, 0.78, 1.0]}, "seebeck_mass_in_electron_masses": {"300 K": [0.71, 0.72, 0.95, 1.9], "600 K": [1.1, 1.1, 1.3, 1.7], "900 K": [1.4, 1.4, 1.5, 1.6]}, "highest_power_factor_over_relaxation_time_1e10_W_per_m_K2_s": {"300 K": 14, "600 K": 33, "900 K": 45}, "doping_at_that_power_factor_per_cm3": {"300 K": 6e+20, "600 K": 6e+20, "900 K": 6e+20}, "seebeck_coefficient_at_that_power_factor_microvolt_per_K": {"300 K": -76, "600 K": -128, "900 K": -155}, "with_a_coefficient_of_at_least_100_microvolt_per_K": {"highest_power_factor_over_relaxation_time_1e10_W_per_m_K2_s": {"300 K": 10}, "doping_at_that_power_factor_per_cm3": {"300 K": 2e+20}, "seebeck_coefficient_at_that_power_factor_microvolt_per_K": {"300 K": -100}}, "gap_of_these_bands_eV": 0.29}, "ground_state": {"method": "r²SCAN+rVV10", "program": "dft", "energy_above_hull_meV_per_atom": 72, "magnetic_order": "none"}, "notes_on_the_results": {"notes": ["The undoped crystal's own electrons and holes change the coefficient by 10 μV/K or more up to 10¹⁸ per cm³ at 300 K, up to 10¹⁹ at 600 K and up to 10²⁰ at 900 K, and the second set's often at heavier doping and lower temperature too. Those values, of which some even have their sign reversed, hang on the gap, and on giving electrons and holes the same relaxation time. r²SCAN usually makes a gap too narrow.", "The bands have a gap of 0.29 eV, against a gap of 0.37 eV without spin–orbit coupling.", "Within 0.3 eV of their bottom, the conduction bands have minima at Γ (one valley), at a point near k = (0, 0.1, 0.5) (2 valleys, 0.09 eV higher), at a point near k = (0.23, 0.44, 0.19) (4 valleys, 0.14 eV higher) and at a point near k = (0.19, 0.5, 0.14) (2 valleys, 0.18 eV higher). Here k is in the reciprocal axes of the conventional cell. Valleys with a barrier of under 15 meV between them count as one. Where two bands cross, the interpolation can make the crossing look like a valley.", "The sums count the calculated bands' states within 1.2 eV of the band edges, with BoltzTraP2's limit on the Fermi function's argument (fd._FD_XMAX) set to 60. For the second set, our script finds the mean squared velocity at each energy in bins of 0.005 meV, on up to eight randomly shifted k-meshes.", "BoltzTraP2 interpolated the bands from 2,322 k-points that symmetry leaves distinct, and misses further points near the edges by about 1 meV. The crystal's lattice planes lie up to 9.8 Å apart, so each k-point near a band edge was put on a line of 12 across the zone, at right angles to those planes. As a check, the sums were repeated with lines of half as many, and with a Fourier series that is smoother from one line to the next, and on a coarser mesh of the interpolated bands, each time with other random shifts. That changes the given tables of Seebeck coefficients and conductivities by 2% or less, with a coefficient's size taken as at least 86 μV/K and at most 500.", "The undoped values hang on the gap, and the coefficient above all on the assumption that electrons and holes have the same relaxation time. At 300 K the two sets disagree even in its sign, so the bands alone don't settle it. At 300 K they hold only for a perfect crystal, since a real one's defects can outnumber so few carriers.", "The highest power factor is sought among the dopings of 10¹⁷ to 10²¹ per cm³ that give the coefficient the carriers' own sign, and leave the Fermi level within 0.5 eV of the gap. At 300 K its coefficient is under 100 μV/K in size, so the carriers' own conduction of heat would leave a poor thermoelectric."]}, "run_times": {"this_property": ["r²SCAN single point, 2 runs (12 atoms): 12 s (30 k-points) and 28 s (120 k-points) on 4 vCPUs (AMD EPYC).", "r²SCAN single point with band energies (12 atoms, 60 k-points, bands at 137 k-points): 14 s on 16 vCPUs (AMD EPYC).", "r²SCAN single point with band energies, 2 runs (12 atoms, 60 k-points): 19 s (bands at 11 k-points) and 28 s (bands at 33 k-points) on 4 vCPUs (AMD EPYC).", "r²SCAN+SOC single point with band energies, 6 runs (12 atoms, 60 k-points): from 60 s (bands at 128 k-points) to 1.9 min (bands at 180 k-points) on 16 vCPUs, summing to 8.7 min.", "r²SCAN+SOC single point with band energies, 8 runs (12 atoms, 60 k-points): from 99 s to 9.3 min (both of those: bands at 202 k-points) on 16 vCPUs (Intel Xeon), summing to 28 min.", "BoltzTraP2, band interpolation and Boltzmann transport, 4 runs (12 atoms, 10 bands): from 38 s to 1.8 min (both of those: 2,322 irreducible k-points) on 4 vCPUs (Intel Xeon), summing to 5.0 min.", "BoltzTraP2, band interpolation and search for valleys (12 atoms, 10 bands, 708 irreducible k-points): 17 s on 4 vCPUs (Intel Xeon).", "Together these used 10 vCPU-hours."]}}